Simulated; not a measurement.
{"formula": "CaLaIr4Ga4", "space_group": "P4/mmm", "property": "relaxed structure and formation energy", "method": {"name": "r²SCAN", "program": "our DFT code", "known_error": "On alloys and other crystals with few anions or none in our tests, it missed measured formation enthalpies by 0.05 eV per atom and volumes by 1.5% on average. Its competing phases and elements may have used any of our builds. Put on one zero, their energies agreed within 0.13 meV per atom in nine of ten, but about one magnetic run in fifty ended in another state."}, "notes": ["A learned potential took the relaxation's first steps, and DFT finished it. No distortion of lower symmetry was looked for, except any that an order of spins or orbitals brings, so the crystal may be unstable against one.", "The values with spin–orbit coupling rest on a further run, with no atom moved. All the others leave it out. In our tests on six compounds, our DFT code and VASP differed by 0.01 eV per atom on average in the coupling's effect on the formation energy.", "The hull is built from a list of measured and predicted phases of these elements, in the same method. Most of those were relaxed by a learned potential and then loosely by DFT, which in a few left the potential's cell as it was.", "In our tests the cohesive energies of 22 transition metals missed by 0.4 eV per atom on average, and a compound carries its elements' errors in proportion.", "The states at the Fermi level are averaged over about 0.1 eV.", "A label such as Ga1 counts that element's sites, in the structure's order.", "Our list of phases has no other structure of this formula, so none was compared."], "structure": {"cell": {"a": 4.294, "c": 10.032}, "sites": [["Ca", "1a", 0, 0, 0], ["La", "1d", 0.5, 0.5, 0.5], ["Ir", "4i", 0, 0.5, 0.2488], ["Ga", "2g", 0, 0, 0.369], ["Ga", "2h", 0.5, 0.5, 0.1278]], "relaxed_in": "r²SCAN", "before_relaxation": {"source": "a calculated one, made by putting other elements into a structure from the Materials Project or the Crystallography Open Database and relaxing it with the learned potential PET-OMat", "space_group": "P4/mmm", "cell": {"a": 4.323, "c": 10.107}, "sites": [["Ca", "1a", 0, 0, 0], ["La", "1d", 0.5, 0.5, 0.5], ["Ir", "4i", 0, 0.5, 0.2499], ["Ga", "2g", 0, 0, 0.3712], ["Ga", "2h", 0.5, 0.5, 0.1277]]}}, "values": {"formation_energy_eV_per_atom": -0.734, "energy_above_hull_meV_per_atom": 8, "cohesive_energy_eV_per_atom": 5.32, "band_gap_eV": 0.0, "states_at_fermi_level_per_eV_per_atom": 0.53, "unenhanced_sommerfeld_coefficient_mJ_per_K2_per_mol_of_atoms": 1.24, "density_g_per_cm3": 11.01, "volume_Å3_per_atom": 18.5, "magnetic_order": "none", "formation_energy_with_spin_orbit_eV_per_atom": -0.716, "band_gap_with_spin_orbit_eV": 0.0, "states_at_fermi_level_with_spin_orbit_per_eV_per_atom": 0.53, "dimensions_of_bonding": 3, "is_polar": false, "nearest_neighbours_Å": {"Ir–Ga": 2.46, "Ca–Ir": 3.29, "La–Ga": 3.31}, "neighbours": {"Ca": "8 Ir at 3.29 Å and 8 Ga at 3.30 Å", "La": "8 Ga at 3.31 Å and 8 Ir at 3.31 Å", "Ir": "4 Ga (2 at 2.46 and 2 at 2.47 Å), 4 Ir at 3.04 Å, 2 Ca at 3.29 Å and 2 La at 3.31 Å [distorted cuboctahedron]", "Ga1": "4 Ir at 2.46 Å, 1 Ga at 2.63 Å and 4 La at 3.31 Å", "Ga2": "4 Ir at 2.47 Å, 1 Ga at 2.56 Å and 4 Ca at 3.30 Å"}, "lowest_mixture_of_other_formulas": [{"formula": "CaIr2Ga2", "space_group": "P4/nmm", "share_of_atoms": 0.5, "formation_energy_eV_per_atom": -0.661, "structure_is_from": "OQMD"}, {"formula": "LaIr2Ga2", "space_group": "P4/nmm", "share_of_atoms": 0.5, "formation_energy_eV_per_atom": -0.823, "structure_is_from": "OQMD"}], "energy_above_that_mixture_meV_per_atom": 8}, "notes_on_the_results": {"notes": ["The formation energy is relative to fcc Ca, double hcp La, fcc Ir and α-Ga.", "The relaxed crystal is itself among the listed phases, one built by analogy with a form of CaLaIr₄Ge₄.", "No lower state came from starting with parallel spins."]}, "run_times": {"relaxation_and_ground_state": ["The learned potential PET-MAD, first guess at the structure, which DFT may not use (10 atoms): 9 s on 4 vCPUs (Intel Xeon).", "Our DFT code, r²SCAN single point, 5 runs (10 atoms): from 8 s (192 k-points, light settings) to 15 s (486 k-points) on 4 vCPUs (AMD EPYC), summing to 63 s.", "Our DFT code, r²SCAN relaxation (10 atoms, 196 k-points, 5 steps): 18 s on 4 vCPUs (AMD EPYC).", "Our DFT code, r²SCAN relaxation (10 atoms, 486 k-points, 4 steps): 13 s on 16 vCPUs (AMD EPYC).", "Our DFT code, r²SCAN single point with band energies (10 atoms, 256 k-points, bands at 126 k-points): 10 s on 16 vCPUs (AMD EPYC).", "Our DFT code, r²SCAN single point with density of states (10 atoms, 147 k-points, 1,176-point k-mesh for the density of states): 13 s on 4 vCPUs (AMD EPYC).", "Our DFT code, r²SCAN+SOC single point with density of states (10 atoms, 147 k-points, 1,176-point k-mesh for the density of states): 31 s on 16 vCPUs (AMD EPYC).", "Together these used 21 vCPU-minutes."]}}